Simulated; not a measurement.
{"fragment": "Rh(EtCp)(CO)2", "formula": "RhC9H9O2", "covered_by": "(EtCp)*, 2 in the cell, or 1.3 a nm²", "abbreviations": {"EtCp": "ethylcyclopentadienyl, C7H9"}, "face": "Rh(111)", "about": "Part of a network of reactions for the thermal atomic layer deposition of Rh on itself. The slab was cut from the crystal at rev-vdW-DF2's lattice (a = 3.811 Å), and is 6.6 Å thick, with its lowest 50% of atoms held. In rev-vdW-DF2's tests of this slab with Cl, CO and an adatom, a finer k-mesh than the energies' moved an energy of adsorption by up to 0.01 eV (0.6%), a wider cell (where the site was the same) by 0.04 eV (2.1%), and more held layers by 0.06 eV (3.0%), where the percentages are of those energies' mean size. The clean slab has no moment in rev-vdW-DF2, but r²SCAN+rVV10 has a magnetic state that is 3 meV an atom lower, which isn't used.", "method": "Plane-wave PAW DFT in our DFT code. rev-vdW-DF2 made the structures and vibrations, from starts that learned potentials proposed, and r²SCAN+rVV10, optB88-vdW and RPBE are single points on those structures. optB88-vdW is close kin to rev-vdW-DF2, so their agreement shows little. RPBE has no dispersion, so it binds large fragments too weakly, to the slab and to each other. A star marks what is adsorbed. Energies are electronic, with no zero-point energy unless they say so. PET-MAD ran with D3 dispersion. The slab is Rh100, with its lowest 50 atoms held, in a cell of 1.57 nm² by 25 Å, with a dipole correction. Its k-mesh is 2×2 shifted for structures and 3×3 for energies, which are extrapolated from a Gaussian smearing of 0.2 eV. Each energy had a search for lower electronic states. rev-vdW-DF2's also tested for a magnet, and the other methods have spin only where it found one. In a bond or a structure the slab's atoms are marked (s) and the layer's (l), and z is from the slab's highest atom under the layer alone. Atoms count as bonded within 1.22 times the sum of their covalent radii plus 0.1 Å, and hollows of different stacking aren't told apart. Wavenumbers are with the slab held still, so by the reduced mass the stretch of a bond to one of its atoms is too low, by up to about half where that atom is much the lighter. The layer is held still too, so the stretch of a heavy atom's bond to one of its light atoms can be several times too low. The layer's copies are spectators, and whatever the equation names is added to them. Every structure has that same count, which stay whole on the slab but are arranged anew, and its energy is taken against the layer alone, as its own search arranged it, which needn't be the lowest way. What is added can squeeze the spectators into the rest of a small cell, which can cost more than on a wide face at this coverage. Only a metal atom that is added, bare or in a complex, may bond to spectators, and not if one of its ligands is their like. Any other bond to one counts as another species, and so as another step. Whether such a layer would form, or last at a process's temperature, isn't tested here.", "the_layer_alone_in_rev-vdW-DF2": {"copies_by_their_bonds": {"C to 1 Rh (×5)": 2}}, "known_errors": ["Against 9 binding energies of H, O and small molecules on Ru, Rh and Ir, derived from measurements, the mean absolute error was 0.33 eV (29% of the mean size) in rev-vdW-DF2, 0.49 (43%) in r²SCAN+rVV10, 0.33 (29%) in optB88-vdW and 0.29 (25%) in RPBE. In rev-vdW-DF2, all of them were too strong. RPBE's error is mostly that of NH₃ and two alkanes, which it binds too weakly or not at all. In rev-vdW-DF2, 7 differences between them of over 0.2 eV (0.61 on average) were 25% off, and 100% had the right sign. So rev-vdW-DF2 missed our pass mark (0.2 eV and 25%, with differences under 50% off and 85% right in sign). Trends between faces are barely tested. No measured case had a halogen, a precursor or a large ligand, or was on Mo or a compound.", "In all 26 whole reactions that were checked against tabulated enthalpies (of metal halides, carbonyls and RuO₄), all four methods put the way from the gaseous precursor to the film too far uphill, by a mean 1.6 to 1.9 eV a molecule (47% to 57% of the mean size). Their spread doesn't show this error, and how it's shared among the steps is unknown.", "That check is of clean faces. Among spectators only two values were checked, water's binding among O on Ru and CO's barrier to burning among O on Rh (with 0.44 of a layer, against the measured 0.5), and the mean absolute error was 0.18 eV (20% of the mean size) in rev-vdW-DF2, 0.33 (37%) in r²SCAN+rVV10, 0.18 (21%) in optB88-vdW and 0.27 (30%) in RPBE. These are too few for a pass.", "A lower arrangement may exist. A fragment that is no step's reactant has seldom had such a start.", "Of 161 random states and tops on covered faces, a search twice as long from another seed found one lower by over 0.1 eV for 29 (18%), by 1.12 eV at most, and only a higher one for 25. It found one for 1 of the 2 that had none.", "In 14 random cases with no spin in the narrower cells, VASP's r²SCAN+rVV10 gave the saddles' heights over their two ends within 0.008 eV of this program's on average (1.0% of their mean size), and 0.04 eV at worst."], "search": "The learned potential PET-MAD relaxed 56 starts, and then 32 changes to the lowest. The starts brought the free molecule down onto the layer or into a hole in it, or took its poses from the clean face, so a lower form may lie behind a barrier. Some were set aside, as it broke up (1 start). Another learned potential relaxed the lowest again. DFT relaxed 4 of the proposed structures.", "reaction": "Rh(EtCp)(CO)2(g) → Rh(EtCp)(CO)2*", "its_energy_eV": {"covered": {"rev-vdW-DF2": -3.44, "r²SCAN+rVV10": -3.97, "optB88-vdW": -3.56, "RPBE": -0.98, "range": "2.99 eV, 100% of their mean size (0.53 eV without RPBE)", "signs": "agree"}}, "entrance": "PET-MAD pressed the molecule through the layer onto the slab and lifted it off in several ways, and DFT relaxed only the highest point of the lowest one or two, with the height of its centre held and springs that keep its bonds from stretching far, which can raise it. A point whose layer then moved by over 0.8 Å is passed over, so the easiest way in may be lower. It lay 4.9 Å from the slab, and at -0.30 eV against the free molecule in rev-vdW-DF2. So no clear barrier over the gas was seen, but the potential may hide one further in.", "in_rev-vdW-DF2": {"bonded": "Rh to 3 Rh; C to 1 Rh (×2)", "bonds_to_the_slab_Å": {"Rh1–Rh(s)": [2.68, 2.7, 2.74], "C18–Rh(s)": [1.95], "C20–Rh(s)": [1.92]}, "own_bonds_Å": {"C2–C6": 1.53, "Rh1–C9": 2.29, "C6–C9": 1.5, "Rh1–C10": 2.34, "C9–C10": 1.43, "Rh1–C12": 2.29, "C10–C12": 1.43, "Rh1–C14": 2.26, "C12–C14": 1.44, "Rh1–C16": 2.26, "C9–C16": 1.45, "C14–C16": 1.42, "Rh1–C18": 2.03, "C18–O19": 1.19, "Rh1–C20": 2.08, "C20–O21": 1.19}, "bader_charge_e": -0.31, "bader_charges_e": {"Rh1": 0.42, "C2": 0.03, "C6": 0.06, "C9": -0.07, "C10": -0.1, "C12": -0.1, "C14": -0.08, "C16": -0.08, "C18": 0.79, "O19": -1.13, "C20": 0.8, "O21": -1.13}, "work_function_eV": {"the_layer_alone": 4.13, "with_it": 4.0}, "wavenumbers_cm-1": "42 54 61 66 68 90 99 111 132 163 208 212 226 231 253 294 338 353 390 407 409 454 467 536 549 583 636 755 761 789 809 829 876 882 967 1014 1026 1035 1042 1049 1192 1222 1248 1294 1321 1346 1358 1394 1409 1435 1440 1451 1724 1746 2800 2929 2970 2996 3011 3082 3123 3135 3148", "to_the_nearest_spectators_Å": ["H3–H(l) 2.32", "O19–H(l) 2.54"], "structure_Å": "Rh1 0.00 0.00 2.08; C2 -2.83 -3.26 3.71; H3 -3.92 -3.44 3.65; H4 -2.35 -3.93 2.98; H5 -2.48 -3.53 4.72; C6 -2.53 -1.80 3.38; H7 -3.09 -1.12 4.04; H8 -2.88 -1.59 2.35; C9 -1.07 -1.47 3.48; C10 0.01 -2.20 2.88; H11 -0.10 -3.09 2.26; C12 1.23 -1.56 3.22; H13 2.22 -1.86 2.89; C14 0.93 -0.45 4.09; H15 1.65 0.24 4.52; C16 -0.48 -0.40 4.26; H17 -1.03 0.34 4.83; C18 1.17 1.64 1.83; O19 1.56 2.46 2.60; C20 -1.66 1.25 1.88; O21 -2.33 1.76 2.72; Rh(s) -1.45 1.00 -0.01; Rh(s) -0.05 -1.35 -0.23; Rh(s) 1.33 1.04 -0.02; H(l) -5.15 -5.40 3.56; H(l) 3.89 3.44 2.30"}, "notes": ["So that value says nothing of the layer's effect, and isn't given."], "run_times": ["a search for a fragment's layers with the learned potential PET-MAD (196 atoms): 5,414 s on 16 vCPUs (AMD EPYC).", "anneals by molecular dynamics, and relaxations with a learned potential, and not DFT (132 atoms): 115 s on one shared H100.", "relaxations with a learned potential, and not DFT, 2 runs (132 to 153 atoms): 2 to 3 s each on one shared H100.", "rev-vdW-DF2 relaxation of a slab in our DFT code, 8 runs (132 to 153 atoms): 278 to 1,224 s each on 16 vCPUs (AMD EPYC, Intel Xeon).", "rev-vdW-DF2 single point on a slab in our DFT code, with a search for lower electronic states, 5 runs (132 to 153 atoms): 56 to 1,802 s each on 16 vCPUs (AMD EPYC, Intel Xeon).", "a search for a fragment's poses with the learned potential PET-MAD (121 atoms): 2,122 s on 16 vCPUs (AMD EPYC).", "a search for a fragment's poses among spectators with the learned potential PET-MAD (153 atoms): 3,088 s on 16 vCPUs (Intel Xeon).", "r²SCAN+rVV10 single point on a slab in our DFT code, with a search for lower electronic states, 4 runs (132 to 153 atoms): 382 to 599 s each on 16 vCPUs (AMD EPYC, Intel Xeon).", "optB88-vdW single point on a slab in our DFT code, with a search for lower electronic states, 4 runs (132 to 153 atoms): 127 to 471 s each on 16 vCPUs (AMD EPYC, Intel Xeon).", "RPBE single point on a slab in our DFT code, with a search for lower electronic states, 4 runs (132 to 153 atoms): 147 to 210 s each on 16 vCPUs (Intel Xeon).", "rev-vdW-DF2 force constants of an adsorbate by finite differences in our DFT code, 4 runs (153 atoms): 1,122 to 2,605 s each on 16 vCPUs (AMD EPYC, Intel Xeon).", "rev-vdW-DF2 relaxation with a molecule's height held in our DFT code, with the learned potential PET-MAD choosing the steps, 2 runs (153 atoms): 630 to 753 s each on 16 vCPUs (AMD EPYC, Intel Xeon).", "a run of our DFT code that needed more memory, 2 runs (132 to 153 atoms): 508 to 1,198 s each on 16 vCPUs (Intel Xeon).", "rev-vdW-DF2 single point on a slab in our DFT code, with a search for lower electronic states, 2 runs (132 to 153 atoms): 633 to 881 s each on 32 vCPUs (AMD EPYC)."]}